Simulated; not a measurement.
{"formula": "AgMn2InTe4", "space_group": "I-42m", "property": "vacancy", "of": {"defect": "In vacancy", "charge": 0}, "method": {"name": "r²SCAN+rVV10 supercell, relaxed in a fixed cell", "program": "dft", "known_error": "In 25 pure metals the vacancy's energy was 0.3 eV from the measured one on average and up to 1.1 eV off, and five vacancies other than O's in compounds with a gap were 0.2 to 1.1 eV too low; no alloy or metallic compound was checked, and of magnetic compounds only two oxides, whose O vacancies were 0.3 and 0.9 eV too high."}, "notes": ["It is in an antiferromagnetic supercell of 64 atoms that repeats every 12.8 Å.", "In the compound the chemical potential of In is at most its element's, and wherever it is lower, the vacancy costs less by as much.", "Only the neutral defect was calculated, though in a crystal with a gap a charged one may cost less.", "The values leave out spin–orbit coupling.", "The remaining notes are on the crystal's structure and ground state.", "Without a U, the gap in r²SCAN+rVV10 of a compound with moments on an open d shell can be several times too narrow.", "With spin–orbit coupling a gap in r²SCAN+rVV10 is usually too narrow, so it needn't be nearer the real one than the gap without.", "r²SCAN+rVV10 can choose the wrong magnetic order, or give one to a crystal that really has none."], "caution": "Some of these results are doubtful; see the notes after them.", "values": {"formation_energy_with_its_atom_put_in_its_element_eV": 3.45, "the_same_with_no_atom_moved_eV": 3.76, "element_as": "fcc In (space group Fm-3m)", "change_of_net_moment_muB": 2.9}, "structure": {"cell": {"a": 6.384, "c": 12.572}, "sites": [["Ag", "2a", 0, 0, 0], ["Mn", "4d", 0, 0.5, 0.25], ["In", "2b", 0, 0, 0.5], ["Te", "8i", 0.2485, 0.2485, 0.1302]], "relaxed_in": "r²SCAN+rVV10", "starting_structure": "a calculated one from the Materials Project"}, "ground_state": {"method": "r²SCAN+rVV10", "program": "dft", "energy_above_hull_meV_per_atom": 14, "magnetic_order": "antiferromagnetic"}, "notes_on_the_results": {"notes": ["The energy with no atom moved is rough, since it adds the gain by relaxing as found on the relaxation's coarser k-points.", "Relaxing moves the nearest atoms: 4 Te by 0.32 Å inwards.", "The crystal's gap in r²SCAN+rVV10 is 1.48 eV, and the vacancy leaves 3.0 empty states about 0.3 eV above the valence band.", "The final run's finer k-points raised the vacancy's energy by 0.10 eV, which is included. A learned potential (PET-OMat) gave DFT its first guess, and found no other low minimum by pushing the atoms around this vacancy. From the undistorted crystal, DFT reached the same energy."]}, "run_times": {"this_property": ["The learned potential PET-OMat, relaxations of a supercell with a vacancy (63 atoms, 1 defect position): 25 s on 16 vCPUs (AMD EPYC).", "r²SCAN+rVV10 relaxation in a fixed cell, 3 runs (4 k-points, spin-polarised): from 52 s (64 atoms, 4 steps) to 85 s (63 atoms, 6 steps) on 16 vCPUs (AMD EPYC), summing to 3.6 min.", "r²SCAN+rVV10 single point, 4 runs (63 atoms, spin-polarised): from 30 s (4 k-points) to 71 s (16 k-points) on 16 vCPUs (AMD EPYC), summing to 3.1 min.", "r²SCAN+rVV10 single point (8 atoms, 32 k-points, spin-polarised): 13 s on 4 vCPUs (AMD EPYC).", "r²SCAN+rVV10 single point (8 atoms, 128 k-points, spin-polarised): 20 s on 4 vCPUs (AMD EPYC).", "Together these used 1.9 vCPU-hours.", "Its runs, timed or not, include those on the perfect crystal, but not any shared ones behind its element's energy."]}}